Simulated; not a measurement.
{"material": "amorphous Ge₄₇Te₃₆Se₁₇", "nominal_atomic_percent": {"Ge": 47.0, "Se": 17.0, "Te": 36.0}, "how_its_cells_were_made": "A learned potential (a NEP) cooled 6 melts of about 100 atoms (starting temperature 1200 K) at 0.7 to 2.1 K/ps, under 0.3 GPa, and another, PET-MAD, annealed them. VASP, in r²SCAN+rVV10 without spin, then relaxed each glass's atoms and volume at 0 K. The melts were cooled under a load, which was chosen to bring six trial glasses near their measured densities. So fast a quench leaves more disorder than a real glass has, and the composition may really crystallise or unmix.", "cell": "Number 5 of 6. One cell's values scatter about the glass's.", "atoms_in_the_cell": {"Ge": 47, "Se": 17, "Te": 36}, "structure": {"method": "A learned potential's quench, last relaxed in r²SCAN+rVV10 by our DFT code.", "cubic_cell_side_angstrom": 14.273, "positions_angstrom": {"Ge": [[10.69, 9.07, 12.36], [12.23, 1.58, 1.33], [6.49, 6.61, 8.36], [12.1, 12.77, 11.65], [8.73, 2.08, 14.27], [1.67, 3.26, 12.62], [5.1, 0.5, 7.68], [11.56, 1.93, 8.6], [5.46, 2.74, 1.7], [0.34, 13.89, 12.32], [10.77, 12.75, 5.21], [4.34, 10.52, 11.37], [5.43, 1.01, 11.33], [0.54, 9.2, 11.11], [12.4, 3.37, 5.52], [5.16, 4.58, 9.1], [9.53, 10.83, 8.19], [5.24, 6.61, 1.7], [2.22, 9.94, 1.96], [3.28, 12.6, 9.89], [0.66, 13.25, 2.81], [0.32, 7.61, 5.79], [2.58, 4.73, 9.32], [9.25, 4.48, 0.79], [1.92, 11.86, 6.78], [7.48, 12.05, 11.62], [7.76, 6.51, 1.21], [2.57, 7.86, 13.46], [13.32, 5.71, 2.67], [8.99, 13.79, 6.8], [11.71, 5.34, 7.05], [11.75, 2.56, 13.21], [9.92, 7.05, 6.67], [7.57, 7.7, 10.38], [7.8, 11.73, 4.08], [1.55, 1.19, 1.39], [8.05, 2.41, 9.05], [13.22, 6.46, 0.04], [1.24, 9.93, 5.32], [3.2, 7.19, 9.27], [9.57, 9.33, 1.39], [13.74, 14.01, 6.55], [9.25, 1.68, 3.6], [10.22, 8.97, 4.99], [4.38, 11.97, 3.81], [2.44, 4.48, 2.12], [1.96, 5.76, 5.26]], "Se": [[5.57, 11.81, 13.08], [1.89, 9.22, 9.12], [12.7, 7.38, 4.35], [9.16, 7.42, 2.93], [4.62, 7.82, 7.43], [9.98, 11.76, 3.15], [3.37, 9.55, 4.21], [1.71, 13.82, 5.4], [0.51, 3.41, 0.57], [9.89, 0.51, 1.41], [9.76, 1.56, 12.17], [7.78, 6.02, 6.4], [6.26, 10.9, 2.55], [3.01, 12.41, 1.76], [4.5, 8.69, 0.75], [2.58, 4.16, 6.89], [0.44, 4.17, 4.14]], "Te": [[4.41, 4.61, 0.05], [11.84, 10.68, 6.56], [13.95, 2.31, 7.5], [9.87, 2.08, 6.55], [1.32, 7.07, 1.67], [4.43, 5.79, 4.09], [13.61, 6.89, 8.08], [12.23, 8.97, 0.33], [0.71, 12.55, 8.97], [7.32, 3.66, 3.24], [6.53, 3.55, 11.15], [12.49, 0.14, 4.12], [7.09, 13.94, 9.38], [6.82, 10.23, 9.77], [10.92, 4.37, 9.44], [9.96, 8.16, 9.07], [12.52, 10.28, 10.51], [0.24, 6.68, 11.85], [13.98, 10.71, 3.38], [3.3, 1.13, 9.58], [13.65, 2.08, 11.43], [4.56, 7.36, 11.6], [7.14, 14.17, 4.76], [7.85, 10.01, 6.09], [7.94, 8.39, 13.69], [10.9, 4.01, 2.83], [3.55, 1.87, 3.18], [10.9, 13.77, 9.34], [6.08, 3.04, 7.16], [10.94, 5.13, 13.04], [9.93, 11.67, 13.01], [2.78, 0.77, 13.28], [4.39, 11.79, 7.54], [13.25, 13.34, 0.32], [6.43, 0.87, 0.2], [1.77, 10.48, 13.03]]}}, "density": {"method": "The volume that VASP's r²SCAN+rVV10 gave after the learned potential's quench.", "known_error": "It was about 4% under the measured density in 32 chalcogenide glasses and films.", "g_per_cm3": 5.34}, "thermal_conductivity": {"method": "Calculated by the harmonic theory of Allen and Feldman, in r²SCAN+rVV10 without spin, by our plane-wave PAW DFT code. That relaxed the cell's atoms again at its volume, to 0.003 eV/Å, and found its force constants by perturbation theory, at 300 eV and Γ. They were interpolated to 4×4×4 wavevectors. The long-ranged forces of the Born charges are left out in this cell, where the filled and empty levels at that k-point, which may be a defect's, lie within 0.5 eV, and the levels there are smeared by 0.05 eV. A mode's diffusivity sums its couplings to the others by the heat flux, and we gave that sum's delta function a Gaussian's standard deviation of 0.35 meV, which is four spacings of the lower half of the modes. The modes have Bose–Einstein statistics, and the structure is frozen at every temperature. Anharmonicity, the long free paths of sound waves, any electrons' heat and a film's interfaces are left out.", "known_error": "It usually reads low, and it failed its check on changes. For about 35 chalcogenide glasses and films at room temperature, it gave a median of about 0.75 of the measured value, and 0.6 to 1.15 for eight in ten. Most bulk selenides read about 0.7, as did Ge₂Sb₂Te₅, the best-measured film, while one laboratory's films and two Te-rich glasses mostly read high. It followed the changes among bulk Ge–Ga–Se glasses, but among like tellurides it did worse than assuming none. Other temperatures are unchecked, and many such glasses soften or crystallise below 600 K.", "at_300_k_w_per_m_k": 0.173, "along_x_y_and_z_at_300_k_w_per_m_k": [0.187, 0.188, 0.145], "by_temperature_w_per_m_k": {"100 K": 0.159, "150 K": 0.167, "200 K": 0.171, "250 K": 0.172, "300 K": 0.173, "400 K": 0.174, "500 K": 0.175, "600 K": 0.175}}, "notes_on_the_results": {"remarks": ["1 of the 6 melts showed Bragg peaks at first, and ended amorphous only when cooled again, faster."]}, "run_times": ["r²SCAN+rVV10 relaxation, perturbation theory and Allen–Feldman sums in our DFT code (100 atoms): 1,008 s on 16 vCPUs (AMD EPYC)."]}